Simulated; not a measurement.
{"formula": "Mg4Te3S", "space_group": "Pmn2_1", "property": "point defect", "of": {"defect": "interstitial S"}, "method": {"name": "r²SCAN+rVV10 supercell at one k-point, searched from several starting structures in PBEsol, corrected for its size, and set against HSE06's band edges", "program": "VASP 6.6.1, with our DFT code for the band edges and the permittivity, and pydefect 0.10.1 for the correction", "known_error": "This sort of defect wasn't checked systematically, but donors' levels deeper than 0.1 eV were 0.4 eV from measured ones on average, and anion vacancies' 0.6 eV, and localised holes were up to 0.8 eV too deep; formation energies were 0.5 eV off for Schottky and Frenkel pairs, nearly all in halides, and a like calculation of neutral oxygen vacancies was 0.8 eV off."}, "notes": ["Charges from +2 to −2 were calculated, in a supercell of 48 atoms whose images lie 10.5 Å apart. There, at one mean-value k-point, away from Γ, VASP relaxed 16 defect structures with PBEsol, and then, with r²SCAN+rVV10, the best at each charge that the defect held. A relaxation stops, often at its first step in the second functional, once it is predicted to gain under 4 meV more in the first or 8 meV in the second, and that gain is counted. One that runs out of steps may have up to 50 meV left. The size correction (after Kumagai and Oba) uses a static permittivity of 7.1 to 7.6 by axis.", "The remaining notes are on the crystal's structure and ground state.", "The gap in r²SCAN+rVV10 is typically 20 to 30% too narrow, by our tests.", "With spin–orbit coupling a gap in r²SCAN+rVV10 is usually too narrow, so it needn't be nearer the real one than the gap without."], "caution": "Some of these results are doubtful; see the notes after them.", "structure": {"cell": {"a": 8.837, "b": 7.648, "c": 7.172}, "sites": [["Mg", "2a", 0, 0.1335, 0], ["Mg", "2a", 0, 0.8259, 0.4546], ["Mg", "4b", 0.2308, 0.6783, 0.0009], ["Te", "2a", 0, 0.1581, 0.6114], ["Te", "4b", 0.2481, 0.3301, 0.1127], ["S", "2a", 0, 0.8285, 0.1112]], "relaxed_in": "r²SCAN+rVV10", "starting_structure": "a calculated one from the Alexandria database"}, "values": {"host_band_gap_eV": 3.34, "stable_charges": [1, 0, -1, -2], "transition_levels": [{"charges": "+1/0", "above_valence_band_eV": 0.66, "below_conduction_band_eV": 2.68}, {"charges": "0/-1", "above_valence_band_eV": 2.04, "below_conduction_band_eV": 1.29}, {"charges": "-1/-2", "above_valence_band_eV": 2.11, "below_conduction_band_eV": 1.22, "kind": "hole localised at the defect"}], "formation_energy_with_fermi_level_at_valence_band_top_eV": {"+1": 1.3, "0": 1.96, "-1": 4.0, "-2": 6.12}, "formation_energy_with_fermi_level_in_mid_gap_eV": 1.96, "growth_for_these_energies": {"favours_the_defect": "most", "chemical_potentials_from_elements_at_0_K_eV": {"S": -1.43}, "in_equilibrium_with": ["the phases into which the crystal would decompose, in its place", "solid MgS from the Materials Project", "solid MgTe from the Materials Project", "solid MgTe₂ from the Materials Project"]}, "opposite_growth": {"chemical_potentials_from_elements_at_0_K_eV": {"S": -3.4}, "in_equilibrium_with": ["the phases into which the crystal would decompose, in its place", "elemental Mg", "solid MgS from the Materials Project"], "adds_to_formation_energy_eV": 1.97}, "unpaired_electrons": {"+1": 1, "0": 0, "-1": 1, "-2": 0}, "capture_of_a_carrier": {"charge_before": -1, "captures": "electron", "zero_phonon_line_eV": 1.22, "relaxation_energy_eV": 0.83, "mean_phonon_energy_meV": 28, "huang_rhys_factor": 29.8, "classical_barrier_to_nonradiative_capture_eV": 0.05, "emission_peak_if_radiative_eV": null, "emission_width_at_300_K_eV": null}}, "ground_state": {"method": "r²SCAN+rVV10", "program": "our DFT code", "energy_above_hull_meV_per_atom": 28, "magnetic_order": "none"}, "notes_on_the_results": {"notes": ["Aligned by the mean electrostatic potential, HSE06's valence-band top lies 0.30 eV below r²SCAN+rVV10's, and its conduction-band bottom 0.01 eV below r²SCAN+rVV10's, whose gap is 3.05 eV with the supercell's settings. These values leave out spin–orbit coupling, which narrows the ground state's gap by 0.18 eV. Unless it is said below, a deep level stays put while those edges move, so its depth changes by that edge's shift.", "At the level (−1/−2) the hole is localised on and around one S (one with 5 Mg neighbours). Its energy is taken from the orbital that it empties, in the distorted cell with that orbital filled, since r²SCAN would spread it out, and moves with the valence-band top from r²SCAN to HSE06.", "At a charge of −2, it has 5 Mg at 2.49 to 2.60 Å. At a charge of 0, it has 3 Mg at 2.42 to 2.89 Å and 1 Te at 2.47 Å, and one Te atom has moved 1.1 Å away from it. At a charge of +1, with one unpaired electron and 55% of the atoms' spin on one Te, it has 3 Mg at 2.51 to 2.68 Å and 1 Te at 2.52 Å, and one Te atom has moved 1.8 Å away from it. At a charge of −1 the defect has the localised hole. 39% of its orbital is on one S, with 51% in all on two Te nearby. The S's 5 bonds to Mg, of 2.49 to 2.60 Å, change by between −0.08 and +0.42 Å. The S moves 0.24 Å relative to those neighbours.", "These energies put the crystal 28 meV per atom above its competing phases of other formulas, which is within the functional's error, so it is taken as level with them, which narrows the chemical potentials' range or fixes them. From its element at 0 K, whatever else that would form, it costs 1.43 eV less.", "At a charge of −1 the defect can capture an electron from the conduction-band bottom, which frees 1.22 eV. The atoms then move, by 5.7 amu^½ Å in mass-weighted distance, and give 0.83 eV to phonons, so the emission peaks at 0.39 eV. Of that relaxation, 0.16 eV is the correction for the cell's size, mostly for the ions' polarisation beyond it. The motion and its forces are only those within the cell. By the forces that set off that motion, the phonons' mean energy is 28 meV, and so the Huang–Rhys factor is 30. That makes the band 0.36 eV wide at half its height in the cold, and 0.51 eV at 300 K. The two states' parabolas cross 0.05 eV up, which is the classical barrier to capture without light. Any error in HSE06's gap passes into these energies. Stiff modes rule the phonons' mean energy, so the Huang–Rhys factor is a lower bound. By these energies so much of what the capture frees goes to phonons that it would hardly give light, so its peak and width are only for information. In our tests in GaN, this method's emission peaks were 0.15 to 0.9 eV too low.", "With the Fermi level less than 0.28 eV below the conduction-band bottom its energy is below zero, so it would form until it had pushed the Fermi level back.", "The charge −1 is stable by only 0.03 eV, which is within this method's error, so it may not be stable at all. Each charge's spin was chosen at a k-point that splits degenerate levels, and in PBEsol unless another came close there, so a higher one may be the true one. Only its likeliest places were calculated, so a lower one may have been missed. Only the nearest neighbours are listed, so longer bonds may be left out. HSE06 often makes so wide a gap too narrow, by a few tenths of an eV or, in the widest, by over 2 eV, so levels may lie further from one edge or both than is given, and one just inside the true gap may be missed. The edges' error also passes into the formation energies of charged states, and of those with a shallow or localised carrier.", "The remaining notes are on the crystal's structure and ground state.", "Learned potentials relaxed some other structures of this formula and put them higher, and DFT didn't calculate them, so one may still be lower."]}, "run_times": {"this_property": ["Our DFT code, r²SCAN single point, 2 runs (16 atoms): 15 s (24 k-points) and 38 s (96 k-points) on 4 vCPUs (AMD EPYC).", "Our DFT code, r²SCAN single point with band energies (16 atoms, 24 k-points, bands at 57 k-points): 16 s on 16 vCPUs (AMD EPYC).", "Our DFT code, r²SCAN single point with band energies, 2 runs (16 atoms): 25 s (24 k-points, bands at 11 k-points) and 28 s (54 k-points, bands at 4 k-points) on 4 vCPUs (AMD EPYC).", "Our DFT code, HSE06 single point with band energies (16 atoms, 3×3×3 k-mesh, bands at 3 k-points): 2.4 min on 16 vCPUs (AMD EPYC).", "Our DFT code, r²SCAN DFPT Γ-point phonons, permittivity and Born charges with their ground state (16 atoms, 24 k-points, further k-points of its own for the field's response): 1.7 min on 16 vCPUs (AMD EPYC).", "pydefect, finite-size charge corrections, 22 runs: 2 to 5 s each on 4 vCPUs, summing to 60 s.", "Its runs, timed or not, include those on the perfect crystal, and any on an element, but not those behind its hull of competing phases."]}}